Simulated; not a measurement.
{"formula": "Ca2GeAs2", "space_group": "P2_1/c", "property": "electric field gradients and quadrupole couplings", "method": {"name": "r²SCAN", "program": "dft", "known_error": "In our tests on 74 crystals, 83 quadrupole couplings of various elements lay typically 10% from the measured ones, and within 25% four times in five, though small ones can be far off."}, "notes": ["The gradients are for atoms at rest. Vzz is the tensor's principal value of largest size. A coupling is the size of eQVzz/h, for the isotope's tabulated quadrupole moment Q (Stone, IAEA, INDC(NDS)-0833, 2021). A site's number counts its element's sites in the structure's order."], "structure": {"cell": {"a": 8.102, "b": 8.812, "c": 7.094, "beta": 105.52}, "sites": [["Ca", "4e", 0.0015, 0.1313, 0.2509], ["Ca", "4e", 0.4675, 0.1637, 0.102], ["Ge", "4e", 0.3556, 0.5487, 0.9862], ["As", "4e", 0.2246, 0.1122, 0.6765], ["As", "4e", 0.2423, 0.6171, 0.6512]], "relaxed_in": "r²SCAN", "starting_structure": "a guess, made by putting other elements into another crystal's structure, and relaxing or resizing it with learned potentials"}, "values": {"sites": {"Ca1": {"Vzz_1e21_V_per_m2": -0.56, "asymmetry": 0.34, "isotope": "43Ca", "quadrupole_coupling_size_MHz": 0.551, "highest_NQR_line_MHz": 0.117}, "Ca2": {"Vzz_1e21_V_per_m2": 0.78, "asymmetry": 0.53, "isotope": "43Ca", "quadrupole_coupling_size_MHz": 0.771, "highest_NQR_line_MHz": 0.161}, "Ge": {"Vzz_1e21_V_per_m2": 12.3, "asymmetry": 0.6, "isotope": "73Ge", "quadrupole_coupling_size_MHz": 58.4, "highest_NQR_line_MHz": 9.44}, "As1": {"Vzz_1e21_V_per_m2": 21.0, "asymmetry": 0.37, "Vzz_axis": "towards a neighbouring Ge", "isotope": "75As", "quadrupole_coupling_size_MHz": 158, "highest_NQR_line_MHz": 80.6}, "As2": {"Vzz_1e21_V_per_m2": 17.1, "asymmetry": 0.29, "Vzz_axis": "towards a neighbouring Ge", "isotope": "75As", "quadrupole_coupling_size_MHz": 128, "highest_NQR_line_MHz": 65.0}}}, "ground_state": {"method": "r²SCAN", "program": "dft", "energy_above_hull_meV_per_atom": 56, "magnetic_order": "none"}, "notes_on_the_results": {"notes": ["By Löwdin's projections, As1's p orbital along the axis of Vzz holds 1.08 electrons, and the two across it 1.47 each on average; As2's p orbital along the axis of Vzz holds 1.09 electrons, and the two across it 1.44 each on average. These counts move charge from anions to cations, so they compare only between sites with like neighbours, and to about 0.03 electron. In our tests such counts followed large changes of a gradient, but not always those of about 10%.", "The remaining notes are on the crystal's structure and ground state.", "At its size, the gap in r²SCAN is typically 20 to 40% too narrow, by our tests, and can be under half the real one."]}, "run_times": {"this_property": ["r²SCAN single point with electric field gradients (20 atoms, 90 k-points): 17 s on 16 vCPUs (AMD EPYC).", "r²SCAN single point (20 atoms, 90 k-points): 28 s on 16 vCPUs (AMD EPYC).", "Together these used 12 vCPU-minutes."]}}